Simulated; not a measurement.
{"formula": "TaPt2", "space_group": "Cmcm", "property": "electric field gradients and quadrupole couplings", "method": {"name": "r²SCAN", "program": "dft", "known_error": "In our tests on 74 crystals, 83 quadrupole couplings of various elements lay typically 10% from the measured ones, and within 25% four times in five, though small ones can be far off."}, "notes": ["The gradients are for atoms at rest. Vzz is the tensor's principal value of largest size. A coupling is the size of eQVzz/h, for the isotope's tabulated quadrupole moment Q (Stone, IAEA, INDC(NDS)-0833, 2021).", "Spin–orbit coupling is left out, which can move the gradients at and beside Ta and Pt. In our tests it moved some heavy elements' by next to nothing, and Bi's in Bi₂Se₃ by over half."], "values": {"sites": {"Ta": {"Vzz_1e21_V_per_m2": -8.23, "asymmetry": 0.0, "Vzz_axis": "along a (towards a neighbouring Pt)", "isotope": "181Ta", "quadrupole_coupling_size_MHz": 631, "highest_NQR_line_MHz": 135}, "Pt": {"Vzz_1e21_V_per_m2": null}}}, "structure": {"cell": {"a": 8.436, "b": 4.808, "c": 4.768}, "sites": [["Ta", "4c", 0, 0.2324, 0.25], ["Pt", "8g", 0.162, 0.7212, 0.25]], "relaxed_in": "r²SCAN", "starting_structure": "a measured one from the Crystallography Open Database"}, "ground_state": {"method": "r²SCAN", "program": "dft", "energy_above_hull_meV_per_atom": 0, "magnetic_order": "none"}, "notes_on_the_results": {"notes": ["In 10²¹ V/m², Vzz comes out as −16.3 (asymmetry 0.04) at Pt. That isn't given as a value, since it's what is left of large parts that cancel, on which our codes have disagreed.", "By Löwdin's projections, Ta's d orbitals hold 3.88 electrons, and dxy + dx²−y² − (dxz + dyz)/2 − dz² is −0.22, with z along the axis of Vzz. These counts move charge from anions to cations, so they compare only between sites with like neighbours, and to about 0.03 electron. A positive imbalance makes Vzz more positive, but uneven p orbitals, which aren't counted, often outweigh it."]}, "run_times": {"this_property": ["r²SCAN single point with electric field gradients (6 atoms, 4,320 k-points): 11 s on 16 vCPUs (AMD EPYC).", "r²SCAN single point with electric field gradients (6 atoms, 1,890 k-points): 12 s on 4 vCPUs (AMD EPYC).", "r²SCAN single point (6 atoms, 900 k-points): 10 s on 4 vCPUs (AMD EPYC).", "Together these used 4.4 vCPU-minutes."]}}